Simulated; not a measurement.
{"formula": "CsLiSO4", "space_group": "Pnma", "property": "relaxed structure and formation energy", "method": {"name": "r²SCAN", "program": "dft", "known_error": "On oxides and halides in our tests, it missed measured formation enthalpies by 0.07 eV per atom and volumes by 1% on average. Its competing phases and elements may have used one too. Put on one zero, their energies agreed within 0.13 meV per atom in nine of ten, but about one magnetic run in fifty ended in another state."}, "notes": ["The hull is built from a list of measured and predicted phases of these elements, in the same method. Most of those were relaxed by a learned potential and then loosely by DFT, which in a few left the potential's cell as it was.", "A label such as O1 counts that element's sites, in the structure's order.", "The formation energy is relative to bcc Cs, bcc Li, orthorhombic S₈ and O₂ molecules.", "The gap in r²SCAN is typically 20 to 30% too narrow, by our tests."], "values": {"formation_energy_eV_per_atom": -2.059, "energy_above_hull_meV_per_atom": 0, "cohesive_energy_eV_per_atom": 4.43, "band_gap_eV": 6.11, "gap_is_direct": true, "least_direct_gap_eV": 6.11, "density_g_per_cm3": 3.47, "volume_Å3_per_atom": 16.14, "magnetic_order": "none", "dimensions_of_bonding": 3, "is_polar": false, "nearest_neighbours_Å": {"S–O": 1.47, "Li–O": 1.89, "Cs–O": 3.2}, "neighbours": {"Cs": "11 O at 3.20 to 3.63 Å [4 more O at 3.79 to 3.84 Å]", "Li": "4 O (2 at 1.89 and 2 at 1.91 Å) [LiO₄ tetrahedron, angles 106 to 113°]", "S": "4 O (1 at 1.47 and 3 at 1.48 Å)", "O1": "1 S at 1.47 Å, 1 Li at 1.89 Å and 3 Cs (2 at 3.37 and 1 at 3.46 Å)", "O2": "1 S at 1.48 Å, 1 Li at 1.89 Å and 4 Cs (2 at 3.38 and 2 at 3.63 Å)", "O3": "1 S at 1.48 Å, 1 Li at 1.91 Å and 2 Cs at 3.20 and 3.21 Å"}, "shortest_distances_of_other_pairs_Å": {"Cs–Li": 3.66, "Cs–S": 3.82}, "lowest_mixture_of_other_formulas": [{"formula": "Cs2SO4", "space_group": "Pnma", "share_of_atoms": 0.5, "formation_energy_eV_per_atom": -2.043, "structure_is_from": "the Materials Project"}, {"formula": "Li2SO4", "space_group": "P2_1/c", "share_of_atoms": 0.5, "formation_energy_eV_per_atom": -2.043, "structure_is_from": "the Materials Project"}], "energy_above_that_mixture_meV_per_atom": -16}, "measured": ["Measured at an unlisted temperature: a = 8.820 Å, b = 5.456 Å and c = 9.456 Å (Doklady Akademii Nauk SSSR 247, 1384, 1979; COD 1530212). The relaxed volume is 0.7% smaller. In the measured cell, the relaxed fractional coordinates put every atom within 0.15 Å of its measured place.", "Measured: volume 16.19 Å³/atom (diffraction)."], "structure": {"cell": {"a": 8.659, "b": 5.456, "c": 9.567}, "sites": [["Cs", "4c", 0.0034, 0.25, 0.2184], ["Li", "4c", 0.3204, 0.25, 0.9171], ["S", "4c", 0.2091, 0.25, 0.5798], ["O", "4c", 0.0391, 0.25, 0.5783], ["O", "4c", 0.2653, 0.25, 0.7255], ["O", "8d", 0.2316, 0.5291, 0.0071]], "relaxed_in": "r²SCAN", "before_relaxation": {"source": "a measured one from the Crystallography Open Database", "space_group": "Pnma", "cell": {"a": 8.82, "b": 5.456, "c": 9.456}, "sites": [["Cs", "4c", 0.0015, 0.25, 0.2157], ["Li", "4c", 0.331, 0.25, 0.916], ["S", "4c", 0.204, 0.25, 0.5831], ["O", "4c", 0.0412, 0.25, 0.594], ["O", "4c", 0.2632, 0.25, 0.726], ["O", "8d", 0.2391, 0.5325, 0.0101]]}}, "notes_on_the_results": {"notes": ["DFT reaches this structure both by itself and after a learned potential has taken the relaxation's first steps. No distortion of lower symmetry was looked for, except any that an order of spins or orbitals brings, so the crystal may be unstable against one.", "Through its 4 O, Li shares corners with 4 S. Through its 4 O, S shares corners with 4 Li. That count leaves out Cs.", "Another structure of this formula, one from the Materials Project in space group P2_1/c, lies 1 meV per atom below the crystal, which counts as a tie, and has nearly the same volume.", "The relaxed crystal is itself among the listed phases, one from the Materials Project, and the Materials Project or the COD lists a sample in its space group.", "No moments survive from a start with parallel spins.", "The band gap is direct, at Γ."]}, "run_times": {"relaxation_and_ground_state": ["The learned potential PET-MAD, first guess at the structure, which DFT may not use (28 atoms): 19 s on 4 vCPUs (Intel Xeon).", "r²SCAN single point, 2 runs (28 atoms, 24 k-points, spin-polarised): 23 to 41 s each on 4 vCPUs.", "r²SCAN single point (28 atoms, 90 k-points): 9 s on 16 vCPUs (AMD EPYC).", "r²SCAN relaxation, 2 runs (28 atoms): 10 s (16 k-points, 5 steps) and 13 s (24 k-points, 6 steps) on 16 vCPUs (AMD EPYC).", "r²SCAN single point with band energies (28 atoms, 24 k-points, bands at 35 k-points): 11 s on 16 vCPUs (AMD EPYC).", "r²SCAN single point with band energies (28 atoms, 24 k-points, bands at 4 k-points): 26 s on 4 vCPUs (Intel Xeon).", "Together these used 19 vCPU-minutes."]}}